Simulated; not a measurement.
{"formula": "Ag3AsS4", "space_group": "I-42m", "property": "vacancy", "of": {"defect": "Ag vacancy", "site": ["Ag", "4d", 0, 0.5, 0.25], "charge": 0}, "method": {"name": "r²SCAN supercell, relaxed in a fixed cell", "program": "dft", "known_error": "In 25 pure metals the vacancy's energy was 0.3 eV from the measured one on average and up to 1.1 eV off, and five vacancies other than O's in compounds with a gap were 0.2 to 1.1 eV too low; no alloy or metallic compound was checked, and of magnetic compounds only two oxides, whose O vacancies were 0.3 and 0.9 eV too high."}, "notes": ["It is in a supercell of 64 atoms that repeats every 11.5 Å.", "In the compound the chemical potential of Ag is at most its element's, and wherever it is lower, the vacancy costs less by as much.", "This functional tends to spread holes that may really be localised, with a distortion and a deep level, and no starting structure was made to localise a single one.", "Only the neutral defect was calculated, though in a crystal with a gap a charged one may cost less.", "An element's sites are numbered in the order in which the structure lists them.", "The remaining notes are on the crystal's structure and ground state.", "r²SCAN puts Cu's and Ag's filled d levels too high, so such a compound's gap is typically 0.6 to 1.1 eV too narrow, and can close."], "caution": "Some of these results are doubtful; see the notes after them.", "structure": {"cell": {"a": 5.726, "c": 11.098}, "sites": [["Ag", "2a", 0, 0, 0], ["Ag", "4d", 0, 0.5, 0.25], ["As", "2b", 0, 0, 0.5], ["S", "8i", 0.222, 0.222, 0.3851]], "relaxed_in": "r²SCAN", "starting_structure": "a calculated one from the Open Quantum Materials Database"}, "values": {"formation_energy_with_its_atom_put_in_its_element_eV": 0.77, "the_same_with_no_atom_moved_eV": 1.17, "element_as": "fcc Ag (space group Fm-3m)", "change_of_net_moment_muB": null}, "ground_state": {"method": "r²SCAN", "program": "dft", "energy_above_hull_meV_per_atom": 10, "magnetic_order": "none"}, "notes_on_the_results": {"notes": ["Of the sites that DFT relaxed, the cheapest is Ag2.", "Relaxing moves the nearest atoms: 4 S by 0.24 Å inwards.", "It has no moment in this cell, where both spins share an odd number of electrons equally, though a lone vacancy would have at least one unpaired. The crystal's gap in r²SCAN is 0.77 eV, and the vacancy leaves 1.0 holes in the valence band or near it. Electrons or holes crowd the band of so small a cell, and an estimate of that, 0.09 eV, has been taken off the energy.", "A learned potential (PET-OMat) gave DFT its first guesses. It also pushed the atoms around this vacancy to look for other minima, and the lowest that it reached in that way led DFT to a higher form. Also relaxed: Ag1, 0.08 eV higher (its largest move is S's 0.16 Å); Ag2 from a pushed guess, 0.55 eV higher (its largest move is S's 1.50 Å and its shortest new contact is S–S at 2.06 Å).", "The remaining notes are on the crystal's structure and ground state.", "The crystal lies 10 meV per atom above another structure of this formula, a measured one (COD 1509825) in space group Pmn2_1."]}, "run_times": {"this_property": ["The learned potential PET-OMat, relaxations of a supercell with a vacancy (63 atoms, 2 defect positions): 40 s on 16 vCPUs (AMD EPYC).", "r²SCAN relaxation in a fixed cell, 4 runs (9 k-points): from 17 s (63 atoms, 5 steps) to 49 s (63 atoms, 4 steps) on 16 vCPUs, summing to 2.3 min.", "r²SCAN single point, 9 runs (63 atoms): from 18 s to 2.1 min (both of those: 9 k-points, spin-polarised) on 16 vCPUs, summing to 8.0 min.", "r²SCAN single point, 2 runs: 9 s (8 atoms, 72 k-points) and 61 s (63 atoms, 9 k-points) on 4 vCPUs (Intel Xeon).", "Together these used 3.0 vCPU-hours.", "Its runs, timed or not, include those on the perfect crystal, but not any shared ones behind its element's energy."]}}